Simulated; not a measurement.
{"formula": "Ag2Ti4O9", "space_group": "C2/m", "property": "point defect", "of": {"defect": "O vacancy", "site": ["O", "4i", 0.4813, 0, 0.1366]}, "method": {"name": "DD-RSH-CAM supercell at one k-point, with the atoms held where r²SCAN left them after a search in PBEsol, and corrected for its size", "program": "Our DFT code for the hybrid's energies, with VASP 6.6.1 for the search and the defect's orbitals, our DFT code for the band gap and the permittivities, and pydefect 0.10.1 for the correction", "known_error": "Seven anion vacancies' levels were 0.2 eV from measured ones on average. Those checks against measurement, and any on this hybrid's levels in the notes, took its energies from VASP, and weren't repeated with our DFT code's, which are used here."}, "notes": ["Only the nearest neighbours are listed, so longer bonds may be left out.", "The remaining notes are on the crystal's structure and ground state.", "r²SCAN puts Cu's and Ag's filled d levels too high, so such a compound's gap is typically 0.8 to 1.5 eV too narrow, and can close."], "caution": "Some of these results are doubtful; see the notes after them.", "values": {"host_band_gap_eV": 4.24, "stable_charges": [2, 0, -1], "transition_levels": [{"charges": "+2/0", "above_valence_band_eV": 2.31, "below_conduction_band_eV": 1.93}, {"charges": "0/-1", "above_valence_band_eV": 3.04, "below_conduction_band_eV": 1.2}]}, "structure": {"cell": {"a": 17.57, "b": 3.721, "c": 12.132, "beta": 110.14}, "sites": [["Ag", "4i", 0.0187, 0, 0.3801], ["Ag", "4i", 0.0597, 0, 0.1585], ["Ti", "4i", 0.2564, 0, 0.8363], ["Ti", "4i", 0.3017, 0, 0.6086], ["Ti", "4i", 0.3454, 0, 0.3821], ["Ti", "4i", 0.3853, 0, 0.1445], ["O", "4i", 0.1439, 0, 0.8436], ["O", "4i", 0.1873, 0, 0.6332], ["O", "4i", 0.229, 0, 0.4209], ["O", "4i", 0.2709, 0, 0.2057], ["O", "4i", 0.3188, 0, 0.9817], ["O", "4i", 0.3437, 0, 0.7665], ["O", "4i", 0.3881, 0, 0.5509], ["O", "4i", 0.4306, 0, 0.3354], ["O", "4i", 0.4813, 0, 0.1366]], "relaxed_in": "r²SCAN", "starting_structure": "a calculated one from the Materials Cloud three-dimensional crystals database, as copied in the data set Massive Atomic Diversity"}, "ground_state": {"method": "r²SCAN", "program": "our DFT code", "energy_above_hull_meV_per_atom": 20, "magnetic_order": "none"}, "notes_on_the_results": {"notes": ["Charges from +2 to −2 were calculated, in a supercell of 90 atoms whose images lie 10.4 Å apart. There, at one mean-value k-point, away from Γ, VASP relaxed eleven defect structures with PBEsol, and then, with r²SCAN, the best at each charge that the defect held. A relaxation stops, often at its first step in the second functional, once it is predicted to gain under 4 meV more in the first or 8 meV in the second, and that gain is counted. One that runs out of steps may have up to 50 meV left. The size correction (after Kumagai and Oba) uses a static permittivity of 14 to 24 by axis. Of three sites it is on the one that is lowest at a charge of +2, by 1.62 and 2.12 eV in PBEsol. Its other charges were started only there, and on another site its levels may differ. Of the nine sites that O has, only three were calculated.", "VASP then ran DD-RSH-CAM on four of the defect's structures and on the perfect cell, with the atoms held. Those are the states that were stable in r²SCAN or might become so, and the hybrid hasn't tested any other charge. The valence-band top is the perfect cell's highest level, moved by r²SCAN's step from its k-point to the true top, and the gap of 4.2 eV is DD-RSH-CAM's by our DFT code. DD-RSH-CAM's share of exact exchange falls from 100% at short range to 19% at long range, which is the inverse of the crystal's electronic permittivity, and is half way between at 0.3 Å. Where a band edge is made of d levels whose shell isn't full, DD-RSH-CAM's gap can be far too wide: by 1 to 3 eV in the monoxides from MnO to NiO (Liu et al., 2020, J. Phys.: Condens. Matter 32, 015502). In our tests it is 0.7 eV too wide in TiO₂, whose shell is empty, and in LiCoO₂, whose cobalt has no moment, it is 6.5 eV where HSE06 gives 4.2. Our DFT code then ran each of VASP's DD-RSH-CAM supercells again, with its own PAW files, starting from VASP's spins, and sought no other spin. The hybrid's energies and forces, the potentials for its size corrections and the perfect cell's levels are all our DFT code's. VASP's runs give only the shapes and heights of the defect's orbitals, which decide whether a state counts, and the atoms' shares of the spin.", "As the Fermi level rises through the gap, the defect's charge goes from +2 to 0, then −1. (+2/0) lies 2.31 eV above the valence-band top and 1.93 eV below the conduction-band bottom. It takes more than one electron at once (negative U), and there the charge +1 lies 0.27 eV higher. (0/−1) lies 3.04 eV above the valence-band top and 1.20 eV below the conduction-band bottom.", "Counting from the valence-band top, the study from r²SCAN's energies, in HSE06's gap of 3.2 eV, has (+2/0) at 1.61 eV; (0/−1) at 2.59 eV. That puts (+2/0) 1.57 eV and (0/−1) 0.59 eV below HSE06's conduction-band bottom.", "At a charge of +2, its nearest Ti (at first 1.72 Å away) moves about 0.45 Å outwards. At a charge of 0, one Ag atom nearby moves 1.0 Å towards the site, and then has 2 O at 2.36 to 2.81 Å, 1 Ag at 2.66 Å and 1 Ti at 2.84 Å, while one other Ag atom moves 1.0 Å towards the site. At a charge of −1, with one unpaired electron and 88% of the atoms' spin on one Ti, one Ag atom nearby moves 1.0 Å towards the site, and then has 2 O at 2.37 to 2.82 Å, 1 Ag at 2.65 Å and 1 Ti at 2.87 Å, while one other Ag atom moves 1.0 Å towards the site.", "At a charge of 0, DD-RSH-CAM leaves a force of 2.1 eV/Å, net of any in the perfect cell, on an atom, so that state might gain up to some tenths of an eV by relaxing."]}, "run_times": {"this_property": ["Our DFT code, r²SCAN DFPT permittivity and Born charges with their ground state (30 atoms, 60 k-points, 80-point k-mesh for the field's response in a reduced basis): 13 min on 16 vCPUs (AMD EPYC).", "Our DFT code, RPA@r²SCAN dielectric matrix at one q-point with its ground state (30 atoms, 3 k-points, 1,553 empty bands, 150 eV screening cutoff): 57 s on 16 vCPUs (Intel Xeon).", "Our DFT code, DD-RSH-CAM single point (30 atoms, 36 k-points): 4.5 min on 16 vCPUs (Intel Xeon).", "Our DFT code, DD-RSH-CAM's screened stand-in single point with band energies (30 atoms, 36 k-points, bands at 2 k-points): 7.0 min on 16 vCPUs (AMD EPYC).", "Our DFT code, r²SCAN single point (30 atoms, 36 k-points): 19 s on 4 vCPUs (Intel Xeon).", "Our DFT code, HSE06 single point with band energies (30 atoms, 36 k-points, bands at 2 k-points): 6.9 min on 16 vCPUs (Intel Xeon).", "Our DFT code, r²SCAN single point with band energies (30 atoms, 60 k-points, bands at 4 k-points): 11 s on 16 vCPUs (Intel Xeon).", "Our DFT code, r²SCAN DFPT Γ-point phonons, permittivity and Born charges with their ground state (30 atoms, 60 k-points, 80-point k-mesh for the field's response in a reduced basis): 2.3 h on 16 vCPUs (AMD EPYC).", "pydefect, finite-size charge corrections, 19 runs: 2 to 4 s each on 4 vCPUs, summing to 50 s.", "Our DFT code, DD-RSH-CAM single point of a supercell, 5 runs (1 k-point): from 6.3 min (90 atoms) to 21 min (89 atoms, spin-polarised) on 4 vCPUs (Intel Xeon), summing to 68 min.", "Its runs, timed or not, include those on the perfect crystal, and the semilocal search for the defect's structures."]}}